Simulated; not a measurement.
{"formula": "AgSF", "space_group": "P-1", "property": "optical response and colour of a metal", "method": {"name": "r²SCAN", "program": "dft", "known_error": "In our tests on 21 metals, its reflectance near 633 nm missed the measured one by 4 percentage points in the median, but by 19 to 28 in copper, TiN and AuAl₂, and in an earlier test by 38 in VN."}, "notes": ["The spectrum is that of independent particles, without local fields or spin–orbit coupling. The free electrons' damping isn't calculated, but taken as 0.1 eV. The transitions between bands are smeared by 0.1 eV, and their lifetimes, which would smooth peaks and dips, are left out.", "A reflectance is a flat surface's at normal incidence, and the colour is that of its mirror reflection in daylight. They and ε are means over polarisations. The film is free-standing and has that mean ε, and the sunlight is AM1.5G. The sphere is far smaller than the wavelength, and a value for a range is a mean over photon energy.", "r²SCAN puts the filled d bands of Ag too high, so any transitions from them begin too low, in a true metal by some tenths of an eV.", "The lowest plasmon is taken as the first energy at which ε₁ rises through zero with an ε₂ under 2, or under 5 if that zero is sharp. The strongest peak of energy loss can lie far higher.", "The remaining notes are on the crystal's structure and ground state.", "r²SCAN puts Cu's and Ag's filled d levels too high, so such a compound's gap is typically 1 to 2 eV too narrow, and can close."], "structure": {"cell": {"a": 4.352, "b": 4.308, "c": 6.1, "alpha": 92.39, "beta": 94.55, "gamma": 115.51}, "sites": [["Ag", "2i", 0.1503, 0.3326, 0.2772], ["S", "2i", 0.2799, 0.8921, 0.0582], ["F", "2i", 0.2265, 0.3788, 0.6436]], "relaxed_in": "r²SCAN", "starting_structure": "a calculated one from the Alexandria database"}, "values": {"unscreened_plasma_energy_of_free_electrons_eV": 2.0, "least_unscreened_plasma_energy_over_polarisations_eV": 0.47, "polarisation_of_plasmon_and_onset": "in the direction in which the crystal conducts best", "lowest_plasmon_eV": 3.01, "interband_onset_eV": null, "width_of_clear_window_above_plasmon_eV": 0.0, "reflectance_percent": {"450 nm": 30, "550 nm": 42, "633 nm": 42, "650 nm": 43}, "permittivity_at_633_nm": {"ε1": 2.5, "ε2": 6.3}, "interband_ε2": {"0.5 eV": 40, "0.75 eV": 18, "1 eV": 11, "1.25 eV": 4.6, "1.5 eV": 3.9, "2 eV": 6.5, "3 eV": 2.2, "5 eV": 2.3}, "colour_CIELAB": {"L*": 70, "a*": -5, "b*": 14, "C*": 15}, "sunlight_absorbed_by_an_opaque_piece_percent": 59, "daylight_through_a_10_nm_film_percent": 56, "width_of_hyperbolic_range_eV": 1.28, "absorption_of_a_small_sphere_in_water_um2_per_um3": {"400 to 700 nm": 36, "700 to 1350 nm": 6.1}, "mean_interband_ε2_from_800_to_2500_nm": 13}, "ground_state": {"method": "r²SCAN", "program": "dft", "energy_above_hull_meV_per_atom": 76, "magnetic_order": "none"}, "notes_on_the_results": {"notes": ["The free electrons' plasma energy is 2.00 eV (3.1 at 16° from a, 1.4 at 9° from b and 0.5 perpendicular to the ab plane). The plasmon is given for light polarised in the direction in which the crystal conducts best. With the transitions between bands, the lowest plasmon lies at 3.01 eV, where that polarisation's ε₁ rises through zero and ε₂, with the free electrons' part, is 1.2.", "Up to 8 eV, the mean ε₂ of the transitions between bands has a local peak of 6.8 at 2.1 eV. For light polarised in the direction in which the crystal conducts best, the ε₂ of the transitions between bands is already over 1 at 0.3 eV, the lowest energy that is looked at, so no onset is given. It is over 1 at the plasmon, so no clear window, in which it would stay under 1, opens there.", "At 633 nm, by axis, ε is −4.8 + 3.8i at 16° from a, 3.4 + 7.5i at 11° from b and 8.9 + 7.6i nearly perpendicular to the ab plane. Depending on the polarisation, the reflectance runs from 31 to 62%, a contrast of 30 points by the unrounded values.", "Between 0.5 and 5 eV, a small sphere of it in water absorbs with its most prominent peak at 2.40 eV, where its cross-section for each volume is 48 μm² per μm³ and ε is −2.6 + 2.3i for the polarisation that absorbs most. The sphere's plasmon needs ε₁ near −3.5 and a small ε₂.", "From 0.72 eV to 2.00 eV the crystal is hyperbolic: ε₁ is negative for one polarisation and positive for another, and in both larger in size than ε₂. The loss matters least at 1.40 eV, where ε is −15 + 5.1i at 6° from a and 9.3 + 1.5i nearly perpendicular to the ab plane. Its lower end is set by the negative ε₁, and just beyond it ε is −48 + 49i nearly perpendicular to the bc plane. Its upper end is set by the positive ε₁, and just beyond it ε is 8.1 + 8.3i nearly perpendicular to the ab plane."]}, "run_times": {"this_property": ["r²SCAN single point with independent-particle optics (6 atoms, 600 k-points, 64 bands, k·p interpolation between the k-points): 29 s on 16 vCPUs (AMD EPYC)."]}}